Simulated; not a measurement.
{"formula": "KCuO", "space_group": "I4/mmm", "property": "Bader charges", "method": {"name": "r²SCAN, with Bader's analysis of the density", "program": "our DFT code", "known_error": "In our tests on over 100 crystals, our DFT code's and VASP's mean charges of an element differed by 0.01 e in the median, and by about 0.3 e at most, in perchlorates, where our DFT code's match a calculation with all the electrons."}, "notes": ["A Bader charge is not an oxidation state: in a salt it's usually smaller, and in an alloy it also counts how the atoms share the space.", "Our own script averages the atoms' charges, and gives any maximum of the density on a bond between two like atoms of a non-metal or metalloid to those atoms.", "The remaining notes are on the crystal's structure and ground state.", "r²SCAN puts Cu's and Ag's filled d levels too high, so such a compound's gap is typically 0.8 to 1.5 eV too narrow, and can close."], "values": {"mean_charges_e": {"K": 0.81, "Cu": 0.42, "O": -1.23}, "mean_basin_volumes_Å3": {"K": 20.9, "Cu": 21.9, "O": 15.2}}, "structure": {"cell": {"a": 9.247, "c": 5.486}, "sites": [["K", "8i", 0.3105, 0, 0], ["Cu", "8h", 0.3608, 0.3608, 0], ["O", "8j", 0.2218, 0.5, 0]], "relaxed_in": "r²SCAN", "starting_structure": "a calculated one from the Materials Project"}, "ground_state": {"method": "r²SCAN", "program": "our DFT code", "energy_above_hull_meV_per_atom": 0, "magnetic_order": "none"}, "notes_on_the_results": {"notes": ["The remaining notes are on the crystal's structure and ground state.", "The crystal's relaxation began in space group I-4m2 with 12 atoms in the primitive cell, and ended within 0.03 Å of the higher symmetry of space group I4/mmm."]}, "run_times": {"this_property": ["Our DFT code, r²SCAN single point with Bader charges (12 atoms, 160 k-points): 22 s on 4 vCPUs (AMD EPYC)."]}}